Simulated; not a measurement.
{"formula": "HfGeO4", "space_group": "I4_1/amd", "property": "Seebeck coefficient against doping and temperature", "of": {"carriers": "electrons"}, "method": {"name": "Boltzmann equation at a constant relaxation time, on r²SCAN's bands with spin–orbit coupling", "program": "The DFT code and BoltzTraP2 26.3.1", "known_error": "In our only tests with gaps over 1 eV in r²SCAN, on three oxides and TiCoSb, whose gaps reach 2.2 eV, it fell short of all 14 measured coefficients, typically by a third."}, "notes": ["BoltzTraP2 interpolated the bands from 125 k-points that symmetry leaves distinct, and misses further points near the edges by about 1 meV.", "Each mass is that of one parabolic band with as many electrons and the same conductivity or Seebeck coefficient.", "The values without an axis are for grains of all orientations side by side.", "While one sign of carrier conducts, the coefficient depends on how the relaxation time changes with energy, and not on its length. The second set of values has scattering in proportion to the density of states, which in doped crystals missed measurements by more, nearly always falling short, and sometimes had the wrong sign.", "The highest power factor is sought among the dopings of 10¹⁷ to 10²¹ per cm³ that give the coefficient the carriers' own sign, and leave the Fermi level within 0.5 eV of the gap.", "Doping only moves the Fermi level in the static crystal's bands, which is crude at 10²¹ per cm³. Phonon drag and polarons are left out, and whether the crystal can be so doped or so heated isn't calculated.", "The remaining notes are on the crystal's structure and ground state.", "The gap in r²SCAN is typically 20 to 30% too narrow, by our tests."], "caution": "Some of these results are doubtful; see the notes after them.", "values": {"net_doping_per_cm3": [1e+18, 1e+19, 1e+20, 1e+21], "seebeck_coefficient_microvolt_per_K": {"300 K": [-400, -210, -68, null], "600 K": [-492, -297, -124, null], "900 K": [-547, -351, -168, null]}, "seebeck_coefficient_with_scattering_by_density_of_states_microvolt_per_K": {"300 K": [-348, -164, -40, null], "600 K": [-438, -245, -81, null], "900 K": [-490, -294, -115, null]}, "seebeck_coefficient_by_axis_microvolt_per_K": {"a": {"300 K": [-399, -209, -67, null], "600 K": [-490, -295, -122, null], "900 K": [-545, -348, -165, null]}, "c": {"300 K": [-401, -211, -69, null], "600 K": [-494, -299, -127, null], "900 K": [-551, -354, -172, null]}}, "conductivity_over_relaxation_time_1e18_per_ohm_m_s": {"300 K": [0.057, 0.56, 5.2, null], "600 K": [0.054, 0.53, 5.0, null], "900 K": [0.051, 0.5, 4.8, null]}, "conductivity_over_relaxation_time_by_axis_1e18_per_ohm_m_s": {"a": {"300 K": [0.05, 0.5, 4.5, null], "600 K": [0.047, 0.47, 4.3, null], "900 K": [0.044, 0.43, 4.1, null]}, "c": {"300 K": [0.071, 0.7, 6.6, null], "600 K": [0.068, 0.67, 6.4, null], "900 K": [0.065, 0.64, 6.2, null]}}, "fermi_level_above_the_conduction_band_bottom_eV": {"300 K": [-0.05, 0.01, 0.15, null], "600 K": [-0.17, -0.04, 0.13, null], "900 K": [-0.3, -0.12, 0.1, null]}, "conductivity_mass_in_electron_masses": {"300 K": [0.49, 0.5, 0.54, null], "600 K": [0.52, 0.53, 0.56, null], "900 K": [0.56, 0.56, 0.59, null]}, "seebeck_mass_in_electron_masses": {"300 K": [0.48, 0.49, 0.5, null], "600 K": [0.49, 0.5, 0.51, null], "900 K": [0.51, 0.51, 0.52, null]}, "highest_power_factor_over_relaxation_time_1e10_W_per_m_K2_s": {"300 K": 2.9, "600 K": 7.8, "900 K": 14}, "doping_at_that_power_factor_per_cm3": {"300 K": 3e+19, "600 K": 8e+19, "900 K": 2e+20}, "seebeck_coefficient_at_that_power_factor_microvolt_per_K": {"300 K": -130, "600 K": -136, "900 K": -137}, "gap_of_these_bands_eV": 5.06}, "structure": {"origin_choice": 2, "cell": {"a": 6.671, "c": 6.258}, "sites": [["Hf", "4a", 0, 0.75, 0.125], ["Ge", "4b", 0, 0.25, 0.375], ["O", "16h", 0, 0.0624, 0.1814]], "relaxed_in": "r²SCAN", "starting_structure": "a calculated one from the Open Quantum Materials Database"}, "ground_state": {"method": "r²SCAN", "program": "dft", "energy_above_hull_meV_per_atom": 20, "magnetic_order": "none"}, "notes_on_the_results": {"notes": ["The bands have a gap of 5.06 eV, against a gap of 5.06 eV without spin–orbit coupling.", "Within 0.3 eV of their bottom, the conduction bands have minima at Γ (one valley).", "A null Seebeck coefficient at one doping is where the Fermi level would lie over 0.5 eV beyond the gap, which wasn't calculated.", "The remaining notes are on the crystal's structure and ground state.", "The crystal lies 20 meV per atom above another structure of this formula, a measured one (COD 1001684) in space group I4_1/a."]}, "run_times": {"this_property": ["r²SCAN+SOC single point with band energies, 3 runs (12 atoms, 4×4×4 k-mesh): from 7 s (bands at 16 k-points) to 19 s (bands at 101 k-points) on 16 vCPUs (AMD EPYC), summing to 36 s.", "BoltzTraP2, band interpolation and Boltzmann transport (12 atoms, 10 bands, 125 irreducible k-points): 7 s on 4 vCPUs (AMD EPYC).", "BoltzTraP2, band interpolation and search for valleys (12 atoms, 10 bands, 125 irreducible k-points): 4 s on 4 vCPUs (AMD EPYC).", "Together these used 10 vCPU-minutes."]}}